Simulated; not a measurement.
{"formula": "ZrTe3O8", "space_group": "Ia-3", "property": "relaxed structure and ground state", "method": {"name": "LDA", "program": "dft", "in_general": "The crystal is relaxed with density functional theory in a plane-wave PAW code, using LDA, the local density approximation, with spin. DFT starts from a learned potential's guess (PET-MAD or PET-OMat) where that lies near the starting structure, and from the starting structure too where the guess goes far. A few collinear magnetic orders are tried wherever a moment survives, and the relaxation keeps the starting symmetry unless such an order lowers it. All this is at 0 K, for perfectly ordered crystals, without zero-point energy, spin–orbit coupling, a Hubbard U or long-range dispersion forces.", "caveats": ["Its PAW files were made for PBE, and in tests two programs' LDA formation energies typically differed by 0.01 eV per atom, and by 0.02 in oxides."]}, "values": {"volume_Å3_per_atom": 13.91, "density_g_per_cm3": 5.99, "formation_energy_eV_per_atom": -1.921, "band_gap_eV": 3.71, "least_direct_gap_eV": 3.71, "magnetic_order": "none"}, "structure": {"cell": {"a": 11.012}, "sites": [["Zr", "8a", 0, 0, 0], ["Te", "24d", 0.2183, 0, 0.25], ["O", "16c", 0.1695, 0.1695, 0.1695], ["O", "48e", 0.0678, 0.1333, 0.6124]], "relaxed_in": "LDA", "starting_structure": "a measured one from the Crystallography Open Database", "before_relaxation": {"space_group": "Ia-3", "cell": {"a": 11.308}, "sites": [["Zr", "8a", 0, 0, 0], ["Te", "24d", 0.2064, 0, 0.25], ["O", "16c", 0.1707, 0.1707, 0.1707], ["O", "48e", 0.0621, 0.138, 0.6035]]}}, "measured": ["Measured at an unlisted temperature: a = 11.308 Å (Zeitschrift für Kristallographie - New Crystal Structures 218, 293, 2003; COD 8100418). The relaxed volume is 7.7% smaller. In the measured cell, the relaxed fractional coordinates put every atom within 0.14 Å of its measured place."], "notes_on_the_results": {"notes": ["Relaxed ZrTe₃O₈: space group Ia-3, 48 atoms in the primitive cell, 13.91 Å³ per atom, 5.99 g/cm³", "Neighbours: Zr has 6 O at 2.06 Å [ZrO₆ octahedron]. Te has 4 O (2 at 1.89 and 2 at 2.14 Å, the nearest two 104° apart). O1 has 3 Te at 2.14 Å. O2 has 1 Te at 1.89 Å and 1 Zr at 2.06 Å (Te–O–Zr 135°).", "Formation energy: −1.921 eV per atom, from ω-Zr (space group P6/mmm; LDA puts this form 15 meV per atom lower than hcp Zr), trigonal Te (space group P3_121) and O₂ molecules.", "Magnetism: no moments survive from a start with parallel spins.", "Band gap (LDA): 3.71 eV, direct, at Γ."]}, "run_times": {"this_calculation": ["The learned potential PET-MAD, first guess at the structure, which DFT may not use (48 atoms): 19 s on 4 vCPUs (AMD EPYC).", "LDA single point, 2 runs (48 atoms): 14 s (4×4×4 k-mesh) and 23 s (3×3×3 k-mesh, spin-polarised) on 4 vCPUs (AMD EPYC).", "LDA relaxation (48 atoms, 3×3×3 k-mesh, 7 steps): 10 s on 16 vCPUs (Intel Xeon).", "LDA single point with band energies, 2 runs (48 atoms, 3×3×3 k-mesh): 8 s (bands at 9 k-points) and 10 s (bands at 25 k-points) on 16 vCPUs (AMD EPYC).", "Together these used 11 vCPU-minutes."]}}